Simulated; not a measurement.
{"formula": "YCo3Al2", "space_group": "P6/mmm", "property": "magnetocrystalline anisotropy and orbital moments", "method": {"name": "r²SCAN with spin–orbit coupling, in the projected form, by second variation, summed by tetrahedra, without the spins' canting", "program": "dft", "known_error": "On 20 ferromagnetic metals in our tests, given their measured structures and orders, it had the measured easy direction for 16 and the anisotropy constant within a factor of two for 10, but another order can reverse its sign. r²SCAN has no unique form for spins that can tilt. On 60 random magnets with small cells, in the DFT code but with smearing, older PAW data and coarser k-meshes, the spin–orbit part in its multicollinear form, which we trust less, differed from the projected form's by a median of 21%, and had the other sign for 6."}, "notes": ["The anisotropy is for 0 K, and includes the dipolar energy. We haven't tested the orbital moments against measurements.", "The remaining notes are on the crystal's structure and ground state.", "r²SCAN puts the magnetic metals Cr, Fe and Co too low in energy beside many of their compounds, so one that has been made can seem unstable, most of all where that element is among its competing phases.", "r²SCAN can give a metal moments that are too large, or that the real one lacks, and can choose the wrong order."], "caution": "The crystal's structure or ground state is in some doubt; see the notes after the results.", "values": {"anisotropy_constant_MJ_per_m3": -0.32, "anisotropy_energy_meV_per_magnetic_atom": -0.058, "easy_plane_at_right_angles_to": "c", "direction_is_clear_of_the_k_point_error": true, "orbital_moments_μB": {"spins along c": {"Co": 0.083}, "spins along a": {"Co": 0.067}}}, "structure": {"cell": {"a": 5.186, "c": 3.799}, "sites": [["Y", "1a", 0, 0, 0], ["Co", "3g", 0.5, 0, 0.5], ["Al", "2c", "1/3", "2/3", 0]], "relaxed_in": "r²SCAN", "starting_structure": "a guess, made by putting other elements into a known structure and scaling its cell"}, "ground_state": {"method": "r²SCAN", "program": "dft", "energy_above_hull_meV_per_atom": 89, "magnetic_order": "antiferromagnetic"}, "notes_on_the_results": {"notes": ["In the calculated order, spins are parallel out to 2.59 Å, and opposed in all of the Co–Co pairs at 3.80 Å and in none at 4.49 Å. The real crystal's pattern can be another.", "Spin–orbit coupling is added to the collinear state by second variation. In r²SCAN the spin moments within atomic spheres are Co ±1.18 μB.", "The spins lie in the plane at right angles to c. Along c they cost 0.058 meV per magnetic atom more, so K = −0.316 MJ/m³, to within about 0.046 from the k-points and how they are summed.", "In meV per magnetic atom, the energy along a less that along c is made of −0.0353 from spin–orbit coupling in second variation with smearing, −0.0032 from removing the smearing and −0.0197 from the dipolar fields between the atoms (without a sample's shape). Half the change in each element's spin–orbit energy is Y −0.0371, Co +0.0045, Al −0.0029. That splits what two elements cause together equally between them, and would add up to the first part if second order were exact.", "Orbital moments are means over a site's atoms, projected on orthogonalised (Löwdin) atomic orbitals, in second variation, and positive where parallel to the atom's spin.", "The dipolar part is summed over the spin density of the run without spin–orbit coupling. It leaves out each atom's field on itself, taking an atom to be all the points that lie nearest to it. With touching spheres as the atoms, it would be −0.0190 meV per magnetic atom, in place of −0.0197.", "In its projected form, r²SCAN sees the spin density only along the direction that is being tested, so a tilt of the spins away from that direction has no exchange field. Symmetry lets the spins cant when they lie along some of these directions. The projected form leaves out the energy of that canting, which can exceed the whole anisotropy, and reverse its sign.", "The finest k-mesh has 1,960 points. The directions' energies are summed on it by tetrahedra, which have no smearing but converge more slowly with the k-mesh. The density, the spin and orbital moments and the elements' shares have a Gaussian smearing of 0.1 eV. The PAW data and the cutoff, of 561 eV, are the defaults of the DFT code.", "The remaining notes are on the crystal's structure and ground state.", "The crystal's relaxation moved far from the starting structure.", "Another structure of this formula, one built by analogy with a form of YCo₃Ga₂, in space group P6/mmm too but with its atoms arranged differently, lies 39 meV per atom below the crystal."]}, "run_times": {"this_property": ["r²SCAN single point (12 atoms, 245 k-points, spin-polarised): 24 s on 4 vCPUs (Intel Xeon).", "NumPy and SciPy, dipolar sum over the spin density: 7 s on 4 vCPUs (Intel Xeon).", "r²SCAN single point with force-theorem magnetic anisotropy, continued from the converged state (12 atoms, 245 k-points, 1,960-point k-mesh for the non-self-consistent bands, spin-polarised): 2.7 min on 4 vCPUs (Intel Xeon).", "Together these used 13 vCPU-minutes."]}}